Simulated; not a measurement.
{"formula": "Y2MgPd4Ge3", "space_group": "P-4m2", "property": "orbital make-up of the electronic states", "method": {"name": "r²SCAN, with Löwdin's projections of the states", "program": "our DFT code", "known_error": "In our tests on 61 crystals, our DFT code and VASP agreed within 0.05 eV on a centre and 1 point on a share nine times in ten, but another choice of orbitals often changes a share by 10 to 60% of itself, and typically moves a centre by 0.1 eV, or by 0.3 for an early metal's d and 0.7 for a metal's p."}, "notes": ["Our DFT code projects the states on free atoms' orbitals, made orthogonal by Löwdin's method, and our own script averages over energy, so counts and shares are approximate.", "A shell's centre is the mean energy of the middle 80% of its filled states, over all its element's atoms, and its marks are the means around their 10% and 90% points. Its count includes its share of the bonds, so a formally empty shell has one too.", "Energies are from the Fermi level, and states are counted down to −12 eV, or −17 for Y 4d, Ge 4s and Ge 4p. A shell may have gaps between its marks, so its centre is a mean and needn't be a level. Weight in a distant band can pull a mark far out, and the centre too.", "Densities of states are of both spins, and are converged to about 5%, except beside narrow peaks and in dips. Those at the Fermi level are averaged over about 0.1 eV, so beside a steep edge they take in its tail.", "The rest of the states lies in shells that aren't named, such as most elements' outer s, or in no orbital, as between the atoms. Most metals' empty p shells aren't projected on, so their neighbours' counts and shares take in part of that weight.", "The d shell of Y is wide enough to take in part of the neighbours' states, so its weight in the filled states and at the Fermi level can be too high."], "structure": {"cell": {"a": 4.176, "c": 10.64}, "sites": [["Y", "2g", 0, 0.5, 0.2606], ["Mg", "1a", 0, 0, 0], ["Pd", "1c", 0.5, 0.5, 0.5], ["Pd", "1d", 0, 0, 0.5], ["Pd", "2g", 0, 0.5, 0.8581], ["Ge", "1b", 0.5, 0.5, 0], ["Ge", "2g", 0, 0.5, 0.6323]], "relaxed_in": "r²SCAN", "starting_structure": "a calculated one from the Alexandria database"}, "values": {"filled_shells": {"Y 4d": {"electrons_per_atom": 2.0, "centre_eV": -2.34, "lower_mark_eV": -6.9, "upper_mark_eV": -0.2}, "Pd 4d": {"electrons_per_atom": 9.3, "centre_eV": -3.65, "lower_mark_eV": -5.1, "upper_mark_eV": -2.1}, "Ge 4s": {"electrons_per_atom": 1.4, "centre_eV": -9.11, "lower_mark_eV": -10.1, "upper_mark_eV": -3.5}, "Ge 4p": {"electrons_per_atom": 3.1, "centre_eV": -3.22, "lower_mark_eV": -5.5, "upper_mark_eV": -0.5}}, "states_at_the_fermi_level_per_eV_per_atom": 0.51, "mean_states_per_eV_per_atom_in_ranges_from_the_fermi_level": {"−1.5 to 0 eV": 0.51, "−0.3 to 0 eV": 0.6, "0 to 0.3 eV": 0.52, "0 to 1.5 eV": 0.4}, "shares_at_the_fermi_level_percent": {"Y 4d": 31, "Ge 4p": 30, "Pd 4d": 23, "Ge 4s": 2, "the rest": 14}, "states_at_the_fermi_level_per_eV_per_atom_of_its_element": {"Y 4d": 0.8, "Pd 4d": 0.29, "Ge 4s": 0.033, "Ge 4p": 0.5}}, "ground_state": {"method": "r²SCAN", "program": "our DFT code", "energy_above_hull_meV_per_atom": 63, "magnetic_order": "none"}, "notes_on_the_results": {"notes": ["Within 1.5 eV of the Fermi level the density of states, per eV and atom and averaged over about 0.1 eV, is highest (0.72) at −0.35 eV. It stays above half of that from −1.63 to +0.72 eV, which reaches beyond those 1.5 eV. Within 1.5 eV of the Fermi level it is lowest (0.29) at +1.10 eV."]}, "run_times": {"this_property": ["Our DFT code, r²SCAN single point with density of states (10 atoms, 324 k-points, 1,792-point k-mesh for the density of states): 34 s on 16 vCPUs (AMD EPYC)."]}}